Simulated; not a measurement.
{"property": "formation energy and charge levels of a defect in a 2D semiconductor or insulator", "host": "monolayer MoSSe (Janus 2H)", "formula": "MoSSe", "defect": "Te on a site of Se", "symbol": "Te_Se", "series": ["Atoms on a site of Se, in monolayer MoSSe, with what is put in changing", "Monolayers with Te on the site of an anion, with the host changing"], "method": "Plane-wave PAW DFT in our DFT code, on a free-standing monolayer that repeats only in its plane, with no symmetry and no vibrations. r²SCAN+rVV10 made 55 rough relaxations in a cell of 48 sites at one k-point, from different sites, remade bonds, random moves and net spins, and from the lowest neutral shapes among 120 relaxations in the learned potential PET-MAD and in another. r²SCAN+rVV10 relaxed the lowest few at each charge in the main cell of 108 sites at Γ, and HSE06, which has no dispersion here, relaxed the lowest few of those, and each charge's shape at the next. r²SCAN+rVV10 also tried HSE06's lowest. rev-vdW-DF2 relaxed only r²SCAN+rVV10's lowest, or failing that HSE06's. Each of these three functionals has its own lattice, which is held. Forces were brought under 0.025 eV/Å. The charges from −2 to +2 were tried. The screened hybrid is a single point on HSE06's structure. It is r²SCAN with a share of exact exchange that follows the sheet's calculated screening, from 6% at short range to 100% at long range. Spin–orbit coupling is only in the values that name it, which are single points with any moment along the normal. Each listed charge's lowest state in the main cell was tested by our DFT code's search for lower electronic states. A charged cell is corrected to a lone defect by our own form of the dielectric-slab correction (after Komsa and others, Phys. Rev. X 4, 031044), with r²SCAN+rVV10's static polarisabilities and the far atoms' potentials.", "lab_check_and_known_error": "This kind missed its lab check for levels, sites and ionisation energies, and passed it for the type of doping. The levels were measured by tunnelling in Mo and W dichalcogenides on substrates, while these sheets are free, and are themselves uncertain by 0.1 to 0.35 eV. With spin–orbit shifts added, HSE06's one-electron levels missed 21 measured depths by 0.30 eV on average (14% of the gap, against a mark of 10%), mostly by being shallower, and ordered 87% of clearly different pairs rightly. Its charge transition levels missed 12 by 0.29 eV (15%), the screened hybrid's by 0.27 (14%), and both ordered only 55% rightly. HSE06 had the measured type of doping in 24 of 26 cases, and the site, shape or spin in 10 of 14, some of them measured on thicker crystals, and two hosts' ionisation energies missed by 3% on average. Before doubtful measurements were set aside those were 25 of 29, 10 of 15 and, for three hosts, 6%. No formation energy was checked against a measurement. In r²SCAN+rVV10, and mostly in Mo and W dichalcogenides, a cell about twice as large moved formation energies and levels by 0.02 eV on average (under 1% of the mean energy or gap), though a shallow carrier's can move by 0.2. In that functional VASP repeated 49 formation energies to 0.02 eV on average (0.7% of their mean size), and 99 levels to under 0.01 eV (0.3% of the gap). In 59 cases from across this kind, a search with three times the starts found an HSE06 state that was over 0.1 eV lower (4% of a typical gap) at 10 of 195 charges, by up to 0.85 eV, though at none in a Mo or W dichalcogenide.", "definitions": "A defect counts as named while its guests stay near their sites and no other atom leaves its own by most of a bond. Other defects of the same atoms, such as swaps, weren't searched in full. Charge transition levels are thermodynamic, between the lowest shapes and spins found at each charge, and include the weakly screened energy of charging a sheet in vacuum. Of the band gaps, only the screened hybrid's and G₀W₀'s have that energy too, so a level just beyond another method's edge (a negative depth) can be inside a free sheet's gap. The screened hybrid's depths can be a few tenths of an eV too large, as its gap is mostly wider than G₀W₀'s and lacks spin–orbit coupling. A substrate or a dielectric would narrow the gap, and make donors and acceptors shallower. A carrier spreads over the cell if its mean weight on the outer half of the atoms is over 60% of that on all. A charge that is only such a carrier isn't counted, and a method that doesn't hold a charge has no value for its levels. A defect that is positive at mid-gap acts as a donor, and one that is negative as an acceptor, while a neutral one may still be a deep trap. There two charges are given where a level lies within 0.1 eV, and a neutral defect's spread carrier counts as given up. The screening length is 2π times the in-plane polarisability. One-electron levels are Kohn–Sham eigenvalues above that method's valence band, aligned by the far atoms with no charge correction. They're among the ten bands on either side of the last filled one, less those that spread over the cell. Without spin or spin–orbit coupling each holds two electrons. HSE06's solid reservoirs have r²SCAN+rVV10's cells, which are scaled to its own minimum unless they hold layers, chains or molecules. In a limit that is rich in one of the host's elements, the monolayer sets the other's, and no further compound is considered. A method in which the monolayer is unstable against its elements has no such limits. Heights count from the bent sheet, and nearest atoms are in Å from the defect's middle, with z along the normal. Moments are Hirshfeld's. A small v is a vacancy.", "notes": ["At the charge +2, r²SCAN+rVV10 didn't hold a further hole at the defect.", "At the charge +1, HSE06 didn't hold a further hole at the defect.", "At the charge -1, r²SCAN+rVV10 didn't hold a further electron at the defect.", "At the charge -2, r²SCAN+rVV10 didn't hold a further electron at the defect."], "host_values": {"vacuum": "Energies count from the mean of the two faces' vacuum levels. In HSE06 that of the S face, at positive z, lies 0.78 eV above the Se face's.", "lattice_constants_Å": {"HSE06": [3.215], "r²SCAN+rVV10": [3.237], "rev-vdW-DF2": [3.236]}, "bonds_in_HSE06_Å": {"Mo–S": [2.4], "Mo–Se": [2.5]}, "band_gap_eV": {"HSE06": 2.1, "screened hybrid": 2.59, "r²SCAN+rVV10": 1.67, "rev-vdW-DF2": 1.61, "r²SCAN+rVV10 with spin–orbit coupling": 1.6, "G₀W₀ from r²SCAN, on HSE06's structure": 2.33}, "valence_band_from_the_vacuum_eV": {"HSE06": -6.07, "screened hybrid": -6.33, "r²SCAN+rVV10": -5.88, "rev-vdW-DF2": -5.86, "r²SCAN+rVV10 with spin–orbit coupling": -5.82}, "static_screening_length_in_r²SCAN+rVV10_Å": 46.3, "formation_energy_eV_per_formula_unit": {"HSE06": -2.58, "r²SCAN+rVV10": -2.38, "rev-vdW-DF2": -2.23}}, "formation_energy_when_neutral_eV": {"from solid Te (P3_121) and solid Se (P3_121)": {"HSE06": 0.82, "r²SCAN+rVV10": 0.85, "rev-vdW-DF2": 0.8}}, "charge_with_the_Fermi_level_at_mid_gap": {"HSE06": "0", "screened hybrid": "0", "r²SCAN+rVV10": "0", "rev-vdW-DF2": "0"}, "charges_stable_within_the_gap": {"HSE06": [0], "screened hybrid": [0]}, "charge_transition_levels": [], "agreement_of_the_methods": "HSE06, r²SCAN+rVV10 and rev-vdW-DF2 agree on the sign of the formation energy from the elements, and span 0.05 eV, or 6% of the largest. HSE06, screened hybrid, r²SCAN+rVV10 and rev-vdW-DF2 agree on its charge at mid-gap.", "states": [{"charge": 0, "method": "HSE06", "net_spin_μB": 0, "structure": "One Te lies 0.25 Å outwards from a site of Se, with 3 Mo at 2.69 Å.", "Bader_charges_e": ["Te -0.17"], "one_electron_levels_in_the_gap_eV": {"HSE06": [], "r²SCAN+rVV10 with spin–orbit coupling": []}, "nearest_atoms": ["Te 0.00 0.00 -1.89", "Mo 0.00 -1.88 0.03", "Mo -1.63 0.94 0.03", "Mo 1.63 0.94 0.03", "S 0.00 0.00 1.51", "Se 3.25 0.00 -1.63", "Se -3.25 0.00 -1.63", "Se -1.62 2.82 -1.63", "Se 1.63 -2.81 -1.63", "Se 1.62 2.82 -1.63", "Se -1.63 -2.82 -1.63"]}], "run_times": ["r²SCAN+rVV10 single point in our DFT code (48 atoms): 18 s on 4 vCPUs (AMD EPYC).", "r²SCAN+rVV10 rough relaxations of the search, up to eight in turn, in our DFT code, 14 runs (48 atoms): 30 to 1,418 s each on 4 vCPUs (AMD EPYC 9755).", "relaxations with a learned potential, and not DFT (48 atoms): 2 s on one shared H100.", "relaxations with the learned potential PET-MAD, and not DFT (48 atoms): 94 s on 16 vCPUs (Intel Xeon).", "r²SCAN+rVV10 single point in our DFT code, 3 runs (108 atoms): 32 to 70 s each on 16 vCPUs (AMD EPYC, AMD EPYC 9755).", "r²SCAN+rVV10 relaxation in our DFT code, 7 runs (108 atoms): 73 to 240 s each on 16 vCPUs (AMD EPYC 9755, Intel Xeon 6975P-C).", "HSE06 single point in our DFT code (108 atoms): 18 s on one H200.", "HSE06 relaxation in our DFT code, 2 runs (108 atoms): 12 to 33 s each on one H100.", "HSE06 search for a lower electronic state in our DFT code (108 atoms): 47 s on one H100.", "r²SCAN+rVV10 search for a lower electronic state in our DFT code (108 atoms): 596 s on 16 vCPUs (AMD EPYC 9755).", "screened hybrid single point in our DFT code (108 atoms): 24 s on one H200.", "screened hybrid single point with a search for a lower electronic state in our DFT code (108 atoms): 42 s on one H100.", "rev-vdW-DF2 single point in our DFT code (108 atoms): 30 s on 16 vCPUs (AMD EPYC).", "rev-vdW-DF2 relaxation with a search for a lower electronic state in our DFT code (108 atoms): 73 s on 16 vCPUs (Intel Xeon Platinum 8488C).", "r²SCAN+rVV10 spin–orbit single point in our DFT code (108 atoms): 14 s on one H200.", "r²SCAN+rVV10 spin–orbit single point with a search for a lower electronic state in our DFT code (108 atoms): 19 s on one H100."]}